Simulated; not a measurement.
{"property": "binding of a point defect to a dislocation", "host": "Ge", "host_structure": "diamond-cubic", "dislocation": "perfect screw dislocation", "burgers_vector": "1/2⟨110⟩, 4.02 Å long", "line": "⟨110⟩", "form": "glide set, reconstructed with a double period, which in r²SCAN lies 0.06 eV/Å above the lowest form found", "defect": "Cr in place of Ge", "series": ["Substitutes for Ge, and its vacancy, at the perfect screw dislocation (glide set) in Ge, by defect", "Cr in place of Ge at the dislocations of Ge, by dislocation", "Substitutional Cr at the perfect screw dislocation (glide set) in diamond-cubic elements, by host"], "definition": "The defect's energy in the perfect crystal less that at its best place found at the core, each over the same cell without it, so that a positive value means attraction. The defect is defined by the atoms added and removed, and may take any shape. The main value has the Fermi level 48% of the way up each method's own gap, which is about as near to the middle as the clean cores stay neutral in HSE06, and on each side the charge that HSE06 makes stable there, among those found. The cores' own bands keep their filling.", "cell": "A periodic cell of 576 atoms, 16.1 Å long along the line, has two straight dislocations of opposite sign. Each lies 20 Å from the nearest other, and the cell was strained to cancel its mean stress, except along the line. They were begun undissociated, and the cell is too small for widely split partials. One dislocation takes the defect.", "method": "Plane-wave PAW DFT in our DFT code, at 0 K, with no vibrations or spin–orbit coupling. Every run has a cutoff of 330 eV (the middle of its fade, and below the program's default for many elements), with our DFT code's larger frozen core for Ge, and Gaussian smearing of 0.01 eV. r²SCAN relaxed the structures, at its own lattice. The values in HSE06 and a dielectric-dependent r²SCAN hybrid (5.6% exact exchange, which is 1/ε∞ in r²SCAN) are single points on those. Each supercell's energy follows our DFT code's search for lower electronic states, magnetic ones included. The reference is a perfect supercell of 576 atoms with the same length along the line. Forces are under 0.02 eV/Å, at the k-point (¼, ¼, ¼). Charged cells have Kumagai and Oba's correction, with r²SCAN's static permittivity (a mean of 17.7), and the two cells are aligned by the potential at the atoms farthest from the cores. A charge counts only where our own test finds its carriers bound to the defect, and not spread through the cell or along a core. A carrier that only a hybrid's own relaxation would trap is missed.", "search": "At the core the learned potential PET-OMat made 63 relaxations, from unlike sites and from random leaps. At each charge of the main search another learned potential relaxed 43 starts. DFT relaxed 13 structures: the lowest of those and some sites picked for their strain or bonding, and at other charges its own lowest. The perfect crystal was searched likewise, with 8 in DFT.", "known_errors": "This kind of calculation missed its small check against measurements. In Si, r²SCAN binds neutral O 44% and neutral B 90% more strongly than measured, and neutral Au 53% more weakly, though measurements average over sites. A weaker check of sites, mostly against images of nitride alloys, passed with 9 of 10: in eight cases in GaN, AlN and diamond (four from one experiment) r²SCAN puts the solute on the observed side of the core, as its size alone would, and in GaN it picks the dislocation that gathers more Al, but not the one that gathers more Mg. Binding energies in other hosts, and the charge levels, are unchecked. In 15 repeats, a cell with 1.8 times the atoms changed r²SCAN's binding by 0.025 eV (3%) on average, and by up to 0.08 eV (20%) for a charged dopant in GaAs. In 5, a longer line changed it by 0.016 eV (1%) on average. In 29 random cases, two searches from different seeds, one twice as wide and neither with exchanges of atoms, gave main values within 0.05 eV in 25. For a vacancy and an interstitial in SiC they differed by 0.6 and 0.7 eV (19 and 66%). In 6 cases the energy at some charge differed by over 0.1 eV, so the other charges and the levels are less sure. On 67 bindings in 14 semiconductors, r²SCAN in VASP differed by 0.024 eV (2%) on average, and at most by 0.18 eV (43%), for Cu in InP. That leaves out five in which VASP ended in another spin state, and those in which it gave no value. In 58 tests of r²SCAN, PBEsol and RPBE on small cells, these settings gave forces within 0.5% of those at 600 eV with the default cores.", "doubts": ["Some of these results are doubtful; see the notes after them."], "charge": {"at_the_core": -1, "in_the_perfect_crystal": -1}, "binding_energy_eV": {"r²SCAN": 1.19, "HSE06": 1.35, "dielectric-dependent r²SCAN hybrid": 1.23}, "agreement": "All find attraction. They span 0.16 eV, or 13% of their mean size.", "by_charge": {"+2": {"r²SCAN at the core": "not calculated", "r²SCAN in the perfect crystal": "leaves holes in a band"}, "0": {"r²SCAN at the core": "leaves holes in a band", "r²SCAN in the perfect crystal": "4 Ge at 2.45 Å, 2.0 μB"}, "−1": {"r²SCAN at the core": "4 Ge at 2.39–2.61 Å, 3.0 μB", "r²SCAN in the perfect crystal": "4 Ge at 2.43–2.46 Å, 3.0 μB", "binding_eV": {"r²SCAN": 1.19, "HSE06": 1.35}}, "−2": {"r²SCAN at the core": "leaves electrons in a band", "r²SCAN in the perfect crystal": "4 Ge at 2.43–2.44 Å, 4.0 μB, and metastable, as freeing carriers to a band gains 0.29 eV"}}, "charge_levels": {"about": "Transitions between the charges that count, in eV above the perfect crystal's valence edge, so with no shallow, hydrogen-like ones. HSE06 has only the charges that r²SCAN makes stable, or nearly so, in or near its gap, at the core or in the crystal. The core's are given only within the window in which the clean core stays neutral, as judged by the clean array's bands and by opening a bond to trap two carriers.", "r²SCAN": {"crystal's_gap": 0.34, "in_the_perfect_crystal": {"0/−1": 0.32}, "window": [0.05, 0.15], "at_the_core": "none found", "binding_eV_with_the_Fermi_level_at_the_window's_ends": [0.92, 1.02]}, "HSE06": {"crystal's_gap": 0.77, "in_the_perfect_crystal": {"0/−1": 0.36, "−1/−2": 0.74}, "window": [0.17, 0.42], "at_the_core": "none found", "binding_eV_with_the_Fermi_level_at_the_window's_ends": [1.16, 1.35]}}, "structures_in_r²SCAN": {"about": "Of the main states. Atoms are given in Å from the guest, with z along the line, and at the core y normal to {111}. The crystal's nearest neighbours are 2.46 Å apart. A Löwdin charge depends on its basis, and suits only a comparison of the two places.", "clean_core": {"period_ang": 8.03, "in_8.03_ang_of_line": {"rings_of_3_4_5_or_7_atoms": {"5": 4, "7": 8}, "atoms_without_their_four_usual_neighbours": {}}, "shortest_and_longest_bonds_ang": {"Ge–Ge": [2.4, 2.64]}, "least_and_greatest_bond_angle_deg": [92, 126]}, "at_the_core": {"ang_from_the_core's_middle": 0.6, "clean_site's_Voronoi_volume_percent_over_the_crystal's": 5.3, "clean_site's_neighbours": {"Ge": 4}, "electron's_potential_energy_at_the_clean_site_over_the_far_atoms'_eV": -0.0, "nearest_atoms": "4 Ge at 2.39–2.61 Å", "ang_off_its_site": 0.52, "host_atoms_that_moved_over_0.3_bonds": 0, "Lowdin_charge_e": 0.79, "moment_added_to_the_cell_muB": 3.0, "guest's_Hirshfeld_moment_muB": 3.37, "charge_correction_eV": 0.03, "atoms": ["Cr 0.00 0.00 0.00", "Ge 0.82 -1.13 -1.94", "Ge -2.36 -0.81 -0.36", "Ge -0.30 2.18 -1.26", "Ge -0.47 -0.07 2.56", "Ge 2.99 -0.20 -0.47", "Ge -1.52 3.18 0.76", "Ge -0.38 2.36 2.76", "Ge 1.02 -3.50 -1.31", "Ge 3.16 2.25 0.09", "Ge -2.44 -3.29 0.14", "Ge 1.96 3.12 -1.80", "Ge -3.84 -0.12 1.46", "Ge 1.95 3.09 2.22", "Ge 1.17 -1.09 4.00", "Ge -3.61 -0.07 -2.48"]}, "in_the_perfect_crystal": {"nearest_atoms": "4 Ge at 2.43–2.46 Å", "ang_off_its_site": 0.15, "host_atoms_that_moved_over_0.3_bonds": 0, "Lowdin_charge_e": 0.81, "moment_added_to_the_cell_muB": 3.0, "guest's_Hirshfeld_moment_muB": 3.24, "charge_correction_eV": 0.04, "atoms": ["Cr 0.00 0.00 0.00", "Ge 1.35 -0.69 1.91", "Ge -2.32 -0.70 -0.22", "Ge 1.18 -0.70 -2.04", "Ge 0.08 2.45 -0.11", "Ge -3.42 0.07 1.84", "Ge 1.25 -3.15 1.91", "Ge 0.11 0.07 3.89", "Ge -2.28 -3.16 -0.13", "Ge -1.08 3.35 1.87", "Ge 1.22 -3.16 -2.11", "Ge -1.09 3.34 -2.09", "Ge 3.51 0.07 -2.10", "Ge 0.07 0.07 -4.09", "Ge 2.36 3.35 -0.10", "Ge -3.51 0.08 -2.17", "Ge 3.63 0.08 1.97"]}}, "notes_on_the_results": {"doubts": ["In r²SCAN the clean cell would itself take up charge at that Fermi level, so the neutral line isn't the true reference there.", "Our DFT code warned of gap_may_close in HSE06 and the dielectric-dependent r²SCAN hybrid."]}, "run_times": ["r²SCAN relaxation of the host alone in the dipole's cell, with a search for lower electronic states, in our DFT code (576 atoms): 391 s on 32 vCPUs (AMD EPYC).", "a search of a defect's sites and shapes, with the learned potential PET-OMat, 2 runs (576 atoms): 131 to 229 s each on 16 vCPUs (AMD EPYC, Intel Xeon).", "r²SCAN relaxation of the defect in the dipole's cell, with a search for lower electronic states, in our DFT code, 13 runs (576 atoms): 52 to 65 s each on one H100.", "relaxations with a learned potential, and not DFT, 8 runs (576 atoms): 5 to 14 s each on one shared H100.", "r²SCAN relaxation of the host after the guest has left, in the dipole's cell, with a search for lower electronic states, in our DFT code (576 atoms): 29 s on one H100.", "HSE06 single point of the defect in the dipole's cell, with a search for lower electronic states, in our DFT code (576 atoms): 71 s on one H100.", "HSE06 single point of the host alone in the dipole's cell, with a search for lower electronic states, in our DFT code (576 atoms): 47 s on one H200.", "r²SCAN relaxation of carriers that the clean core traps, in the dipole's cell, with a search for lower electronic states, in our DFT code, 2 runs (576 atoms): 489 to 642 s each on 32 vCPUs (AMD EPYC).", "dielectric-dependent r²SCAN hybrid single point of the defect in the dipole's cell, with a search for lower electronic states, in our DFT code (576 atoms): 80 s on one H100.", "dielectric-dependent r²SCAN hybrid single point of the host alone in the dipole's cell, with a search for lower electronic states, in our DFT code (576 atoms): 63 s on one H100.", "r²SCAN relaxation of the host alone in the perfect supercell, with a search for lower electronic states, in our DFT code (576 atoms): 359 s on 32 vCPUs (AMD EPYC).", "r²SCAN relaxation of the defect in the perfect supercell, with a search for lower electronic states, in our DFT code, 8 runs (576 atoms): 48 to 122 s each on one H100.", "HSE06 single point of the defect in the perfect supercell, with a search for lower electronic states, in our DFT code, 3 runs (576 atoms): 69 to 145 s each on one H100.", "HSE06 single point of the host alone in the perfect supercell, with a search for lower electronic states, in our DFT code (576 atoms): 46 s on one H200.", "dielectric-dependent r²SCAN hybrid single point of the defect in the perfect supercell, with a search for lower electronic states, in our DFT code (576 atoms): 78 s on one H100.", "dielectric-dependent r²SCAN hybrid single point of the host alone in the perfect supercell, with a search for lower electronic states, in our DFT code (576 atoms): 62 s on one H200."]}